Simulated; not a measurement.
{"property": "core-level binding energies and their shifts (XPS)", "surface": "β-Si₃N₄(0001) with 6.0 NH₂ and 6.0 NH per nm²", "species": "What this step leaves on the surface.", "step": "First ligand exchange, on β-Si₃N₄(0001) with 6.0 NH₂ and 6.0 NH per nm²: SiMe₃Cl binds at N–H and loses Me as CH₄", "equation": "N–H* + SiMe₃Cl → N–SiMe₂Cl* + CH₄", "notation": "A star marks what is bound to the surface. Me is methyl.", "molecules": ["SiMe₃Cl, chlorotrimethylsilane", "CH₄, methane"], "structure_from": "r²SCAN+rVV10 in our DFT code relaxed it, after a search with a learned potential. In that functional the step's energy is -1.06 eV, where a negative one is downhill. That doesn't show that the step occurs, and the product may have lower forms.", "series": ["Core levels after a step on several surfaces: SiMe₃Cl binds at X–H and loses Me as CH₄, changing the surface", "Core levels after a step on β-Si₃N₄(0001) with 6.0 NH₂ and 6.0 NH per nm²: a precursor of Si binds at N–H and loses Me as CH₄, changing the rest of the precursor", "Core levels after a step on β-Si₃N₄(0001) with 6.0 NH₂ and 6.0 NH per nm²: SiMe₃Cl binds at N–H and loses L as HL, changing which ligand L reacts"], "slab": "The slab was cut from the bulk crystal, with five atomic planes. Its lowest layers are held at the bulk's places, and their cut bonds are capped with H. Its top was annealed with the learned potential PET-MAD-S 1.6, and r²SCAN+rVV10 then chose among several forms. Here its cell has 46 Si, 69 N, 50 H, 2 C and Cl in all, on 1.50 nm², which makes 0.67 of the added species per nm². The crystal's own narrow channels run straight through the slab, to its held back.", "definition": "A binding energy is the energy that takes one electron out of that atom's core shell, with the other electrons relaxed and the nuclei held, as in the main line of an X-ray photoelectron spectrum (XPS). It counts from the clean face's vacuum level, with the substrate's own lines held where they are on the clean face, as spectra are aligned in practice. A measured spectrum counts from the sample's Fermi level, and so lies several eV lower, so it's the distances between the lines here, the substrate's included, that compare with one. A shift is this line less the other, so that a positive one is a higher binding energy. Its initial-state part is the change in the depth of the shell's Kohn–Sham level without a hole, and its final-state part is the rest, which is negative where the hole is better screened. Satellites, multiplets and vibrations are left out.", "method": "Plane-wave PAW DFT in VASP 6.6.1, in r²SCAN, HSE06 and PBEsol, all on that one structure, with a cutoff of 450 eV, real-space projectors, Gaussian smearing of 0.05 eV, the Γ point, and the Coulomb kernel cut off across the vacuum. The PAW files are Si_GW, N_GW, H, C and Cl_GW. Each energy is the difference of two self-consistent total energies, with and without the hole (ΔSCF). The hole is spherical and has no spin, and the rest of the core is frozen. The runs have no spin. The electron leaves the slab. Our own classical correction turns the thin slab, with a hole in every cell, into a thick solid with one hole. It treats the hole as a charge in a layered dielectric (after Komsa and Pasquarello, Phys. Rev. Lett. 110, 095505, 2013), whose permittivity is the slab's own answer to a field in r²SCAN. With a hole the bands' fillings are held, with few or no empty bands, so VASP's warnings of too few bands and of their order are expected. The energy is minimised until a step gains under 3 meV, or for at most 16 steps (twice, if those still gain over 30), in PBEsol from the ground state's orbitals, and then in each other functional from the last one's. That aims at the state which grows out of the ground state, though where the hole pulls an empty level down, electrons can drift into it. Charges are Bader's, from critic2, and count the hole's own. They're only a rough guide to a shift, since a hole makes its atom's basin swell, and the border between two atoms of one element moves easily. So a species' gain of Bader electrons overstates what the hole draws from the slab, most of all where its atom is bonded to the surface. A bond here is a distance within about 0.4 Å of the sum of two covalent radii. For H that is 0.3 Å, so a line's fragment may be named without an H that bridges to the surface.", "scale": "The calculation gives only differences, so each functional is made to match one measured line of each element, which no shift depends on: Si 2p3/2 at 107.1 eV in SiH4 gas (our estimate from the 107.3 eV that Ozaki et al., 2016 give for Si 2p, which we take for the doublet's centre); Cl 2p3/2 at 207.39 eV in HCl gas (as given by Beach, 1985); C 1s at 290.84 eV in CH4 gas (as given by Wang and Chong, 2025); N 1s at 405.52 eV in NH3 gas (as given by Jana and Herbert, 2023).", "known_errors": "Our lab check was on OH, water and small molecules on oxides, half of them on TiO₂. r²SCAN missed 14 measured shifts between two lines of one element in one sample by 0.30 eV on average, or 11% of their mean size (HSE06 by 0.31 eV and PBEsol by 0.29 eV), and by 1.1 at most, and had the right sign in 14 of the 14 of 0.2 eV or more. It missed 4 distances between lines of unlike elements by 0.34 eV on average, or 0.16% (HSE06 by 0.26 eV and PBEsol by 0.53 eV), and by 0.5 at most. That met our own marks. It had no case like this one, with such a species on this sort of substrate, so these values' errors may be larger. On the molecules by which we chose the PAW files, r²SCAN's shifts differed on average from those of all-electron PySCF, whose whole core relaxes, by 0.18 eV for Si (7%; 6 molecules; 0.11 eV in the final-state part alone), 0.09 eV for Cl (3%; 7 molecules; 0.03 eV in the final-state part alone), 0.05 eV for C (1%; 10 molecules; 0.03 eV in the final-state part alone) and 0.04 eV for N (1%; 8 molecules; 0.02 eV in the final-state part alone). In tests on a few insulators and semiconductors, a line moved by 0.03 eV on average and 0.16 at most with the holes twice as far apart, at the same coverage (21 holes, in PBEsol); by 0.03 eV on average and 0.10 at most with a thicker slab (9 holes, in PBEsol); by 0.01 eV on average and 0.08 at most with a finer k-mesh (15 holes, in PBEsol); by 0.03 eV on average and 0.13 at most with a cutoff of 600 eV and exact projectors (9 holes, in r²SCAN). Between our thin slabs of one compound, the distance of the substrate's own lines from each other varies by up to about 0.4 eV (0.7 in SrTiO₃). No shift of a surface species from a free molecule was checked against measurements, and such a one also has the error of the face's vacuum level. The lines are for this coverage, and include the field of the species in the other cells. In three PBEsol tests outside metals, a quarter of the coverage moved a line by 0.14 to 0.37 eV, or 14 to 27% of the species' change to the vacuum level. A line also depends on its structure: bonds 0.02 Å shorter moved one molecule's Hf 4f by 0.22 eV.", "substrate": {"about": "Its own lines are of a hole on one atom near the clean slab's middle, which is only 4 Å under its outermost atoms, moved by their initial-state shifts to the mean of that element's atoms there.", "binding_energy_eV": {"Si 2p3/2": {"r²SCAN": 104.67, "HSE06": 104.68, "PBEsol": 104.55}, "N 1s": {"r²SCAN": 400.42, "HSE06": 400.44, "PBEsol": 400.55}}, "standard_deviation_of_those_atoms'_levels_in_r²SCAN_eV": {"Si": 0.05, "N": 0.1}, "electronic_permittivity_in_the_slab's_middle_in_r²SCAN": 4.1, "change_of_the_vacuum_level_from_the_clean_face's_in_r²SCAN_eV": 0.38}, "lines": [{"line": "Si 2p3/2", "atom": "Si1", "which_is": "Si in C2H6ClSi, bonded to 2 C and Cl, and to N of the surface", "atoms_like_it_with_itself": 1, "bond_lengths_ang": {"C": [1.86, 1.86], "Cl": [2.11], "surface N": [1.7]}, "height_over_the_clean_face's_outermost_heavy_atom_ang": 1.7, "binding_energy_eV": {"r²SCAN": 105.49, "HSE06": 105.53, "PBEsol": 105.4}, "shifts": [{"from": "the substrate's own line", "eV": {"r²SCAN": 0.82, "HSE06": 0.85, "PBEsol": 0.85}, "initial-state_part_in_r²SCAN_eV": 0.43, "final-state_part_in_r²SCAN_eV": 0.39}, {"from": "free SiMe3Cl's Si bonded to 3 C and Cl", "eV": {"r²SCAN": -1.43, "HSE06": -1.42, "PBEsol": -1.5}, "initial-state_part_in_r²SCAN_eV": -0.41, "final-state_part_in_r²SCAN_eV": -1.02}], "in_r²SCAN": {"bader_charge_without_and_with_the_hole_e": [2.89, 2.29], "species'_gain_of_bader_electrons_with_the_hole": 0.32, "correction_for_the_hole's_images_already_included_eV": 2.36}}, {"line": "Cl 2p3/2", "atom": "Cl2", "which_is": "Cl in C2H6ClSi, bonded to Si", "atoms_like_it_with_itself": 1, "bond_lengths_ang": {"Si": [2.11]}, "hydrogen_bonds": ["accepted from N, 2.55 Å from the H"], "height_over_the_clean_face's_outermost_heavy_atom_ang": 2.3, "binding_energy_eV": {"r²SCAN": 203.76, "HSE06": 203.73, "PBEsol": 203.72}, "shifts": [{"from": "free SiMe3Cl's Cl bonded to Si", "eV": {"r²SCAN": -1.56, "HSE06": -1.57, "PBEsol": -1.6}, "initial-state_part_in_r²SCAN_eV": -0.5, "final-state_part_in_r²SCAN_eV": -1.06}], "in_r²SCAN": {"bader_charge_without_and_with_the_hole_e": [-0.79, 0.0], "species'_gain_of_bader_electrons_with_the_hole": 0.13, "correction_for_the_hole's_images_already_included_eV": 2.4}}, {"line": "C 1s", "atom": "C3", "which_is": "C in C2H6ClSi, bonded to 3 H and Si", "atoms_like_it_with_itself": 2, "bond_lengths_ang": {"H": [1.09, 1.09, 1.09], "Si": [1.86]}, "height_over_the_clean_face's_outermost_heavy_atom_ang": 2.4, "binding_energy_eV": {"r²SCAN": 288.51, "HSE06": 288.54, "PBEsol": 288.53}, "shifts": [{"from": "free SiMe3Cl's C bonded to 3 H and Si", "eV": {"r²SCAN": -1.63, "HSE06": -1.63, "PBEsol": -1.67}, "initial-state_part_in_r²SCAN_eV": -0.63, "final-state_part_in_r²SCAN_eV": -1.0}], "in_r²SCAN": {"bader_charge_without_and_with_the_hole_e": [-0.76, -1.4], "species'_gain_of_bader_electrons_with_the_hole": 0.11, "correction_for_the_hole's_images_already_included_eV": 2.43}}, {"line": "N 1s", "atom": "N4", "which_is": "surface N bonded to H and Si, and to Si of the species", "atoms_like_it_with_itself": 1, "bond_lengths_ang": {"H": [1.03], "Si": [1.72], "species Si": [1.7]}, "hydrogen_bonds": ["donated to N, 1.83 Å from the H"], "height_over_the_clean_face's_outermost_heavy_atom_ang": 0.0, "binding_energy_eV": {"r²SCAN": 401.23, "HSE06": 401.24, "PBEsol": 401.3}, "shifts": [{"from": "the substrate's own line", "eV": {"r²SCAN": 0.81, "HSE06": 0.8, "PBEsol": 0.75}, "initial-state_part_in_r²SCAN_eV": 0.41, "final-state_part_in_r²SCAN_eV": 0.4}], "in_r²SCAN": {"bader_charge_without_and_with_the_hole_e": [-2.04, -1.6], "correction_for_the_hole's_images_already_included_eV": 2.15}}], "agreement_of_the_functionals": {"shifts_whose_sign_they_agree_on": 5, "shifts_whose_sign_they_disagree_on": 0, "their_mean_span": "0.05 eV, or 4% of the shifts' mean size"}, "clean_face's_top_atoms'_binding_energies_in_r²SCAN_eV": ["N bonded to 2 H and Si, 0.0 Å deep: 402.16", "Si bonded to 4 N, 1.4 Å deep: 104.83", "N bonded to H and 2 Si, 1.5 Å deep: 400.95", "N bonded to 3 Si, 1.2 Å deep: 400.59", "Si bonded to 4 N, 2.9 Å deep: 104.71", "N bonded to 3 Si, 2.9 Å deep: 400.64"], "structure": {"about": "In Å, with z along the outward normal. The atoms with lines are numbered, and the rest of the species and the slab's nearest atoms follow.", "cell_ang": [[13.158, 0.0, 0.0], [-6.579, 11.395, 0.0], [0.0, 0.0, 22.0]], "atoms": ["Si1 0.00 0.00 0.00", "Cl2 1.68 1.11 0.63", "C3 -1.48 0.87 0.72", "N4 -0.01 -0.15 -1.69", "C 0.22 -1.69 0.74", "H 1.08 -2.19 0.28", "H 0.38 -1.64 1.81", "H -0.67 -2.30 0.55", "H -2.33 0.19 0.71", "H -1.30 1.18 1.75", "H -1.76 1.75 0.14", "H -0.05 -1.13 -1.98", "Si -0.46 0.81 -3.06", "H -1.28 3.62 -0.80", "H -1.35 -4.15 -0.81", "H 2.22 0.42 -2.43", "H -3.24 -0.06 -1.55", "H 1.97 3.18 -0.82", "H 1.93 -4.41 -0.81", "N -1.83 3.72 -1.65", "H -2.49 1.71 -2.47", "N 0.23 -2.51 -3.15", "N 0.21 2.39 -2.89", "N -0.04 -0.05 -4.52", "N -2.15 1.04 -3.15", "H 1.03 -2.65 -2.53", "H -4.64 -0.59 -0.80", "H -2.51 -3.18 -1.54", "N -1.84 -3.92 -1.67", "N 2.36 -4.08 -1.67", "N -4.22 -0.28 -1.66", "N 2.57 1.04 -3.15", "H 4.08 0.62 -1.47", "Si 0.69 -1.61 -4.54", "H -2.50 4.47 -1.55"]}, "run_times": ["the ground state of a slab in VASP, in PBEsol and then r²SCAN and then HSE06, with its answer to a field (168 atoms): 1,369 s on 16 vCPUs (AMD EPYC).", "a core hole of a slab in VASP, in PBEsol and then r²SCAN and then HSE06, 4 runs (168 atoms): 891 to 1,183 s each on 16 vCPUs (AMD EPYC, Intel Xeon)."]}